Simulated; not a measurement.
{"formula": "HfZrNiP", "space_group": "P2_1/m", "property": "orbital make-up of the electronic states", "method": {"name": "r²SCAN, with Löwdin's projections of the states", "program": "our DFT code", "known_error": "In our tests on 61 crystals, our DFT code and VASP agreed within 0.05 eV on a centre and 1 point on a share nine times in ten, but another choice of orbitals often changes a share by 10 to 60% of itself, and typically moves a centre by 0.1 eV, or by 0.3 for an early metal's d and 0.7 for a metal's p."}, "notes": ["Our DFT code projects the states on free atoms' orbitals, made orthogonal by Löwdin's method, and our own script averages over energy, so counts and shares are approximate.", "A shell's centre is the mean energy of the middle 80% of its filled states, over all its element's atoms, and its marks are the means around their 10% and 90% points. Its count includes its share of the bonds, so a formally empty shell has one too.", "Energies are from the Fermi level, and states are counted down to −12 eV, or −17 for Hf 5d, Zr 4d and P 3p. A shell may have gaps between its marks, so its centre is a mean and needn't be a level. Weight in a distant band can pull a mark far out, and the centre too.", "Densities of states are of both spins, and are converged to about 5%, except beside narrow peaks and in dips. Those at the Fermi level are averaged over about 0.1 eV, so beside a steep edge they take in its tail.", "The rest of the states lies in shells that aren't named, such as most elements' outer s, or in no orbital, as between the atoms. Most metals' empty p shells aren't projected on, so their neighbours' counts and shares take in part of that weight.", "These states are calculated without spin–orbit coupling, which would split Hf 5d."], "structure": {"cell": {"a": 5.212, "b": 3.596, "c": 7.432, "beta": 109.81}, "sites": [["Hf", "2e", 0.214, 0.25, 0.4237], ["Zr", "2e", 0.7207, 0.25, 0.9304], ["Ni", "2e", 0.145, 0.25, 0.7859], ["P", "2e", 0.6415, 0.25, 0.2916]], "relaxed_in": "r²SCAN", "starting_structure": "a calculated one from the Open Quantum Materials Database"}, "values": {"filled_shells": {"Hf 5d": {"electrons_per_atom": 3.2, "centre_eV": -2.42, "lower_mark_eV": -7.0, "upper_mark_eV": -0.4}, "Zr 4d": {"electrons_per_atom": 3.1, "centre_eV": -2.16, "lower_mark_eV": -5.6, "upper_mark_eV": -0.4}, "Ni 3d": {"electrons_per_atom": 8.8, "centre_eV": -2.43, "lower_mark_eV": -3.8, "upper_mark_eV": -1.2}, "P 3p": {"electrons_per_atom": 3.8, "centre_eV": -4.49, "lower_mark_eV": -6.3, "upper_mark_eV": -1.4}}, "states_at_the_fermi_level_per_eV_per_atom": 0.64, "mean_states_per_eV_per_atom_in_ranges_from_the_fermi_level": {"−1.5 to 0 eV": 0.78, "−0.3 to 0 eV": 0.6, "0 to 0.3 eV": 0.68, "0 to 1.5 eV": 0.5}, "shares_at_the_fermi_level_percent": {"Zr 4d": 38, "Hf 5d": 28, "Ni 3d": 20, "P 3p": 3, "the rest": 11}, "states_at_the_fermi_level_per_eV_per_atom_of_its_element": {"Hf 5d": 0.71, "Zr 4d": 0.96, "Ni 3d": 0.52, "P 3p": 0.086}}, "ground_state": {"method": "r²SCAN", "program": "our DFT code", "energy_above_hull_meV_per_atom": 29, "magnetic_order": "none"}, "notes_on_the_results": {"notes": ["Within 1.5 eV of the Fermi level the density of states, per eV and atom and averaged over about 0.1 eV, is highest (0.97) at −1.45 eV. Within 1.5 eV of the Fermi level it is lowest (0.34) at the upper end of that range.", "The remaining notes are on the crystal's structure and ground state.", "The crystal lies 29 meV per atom above another structure of this formula, one from our own calculations in space group P2_1/m too but with its atoms arranged differently."]}, "run_times": {"this_property": ["Our DFT code, r²SCAN single point with density of states (8 atoms, 350 k-points, 2,520-point k-mesh for the density of states): 39 s on 16 vCPUs (AMD EPYC)."]}}